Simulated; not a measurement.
{"step": "MoO2(NH)Br2* + H* → MoO2(NH)Br* + HBr*", "face": "β-Mo₂N(001)", "about": "Part of a network of reactions for the thermal atomic layer deposition of Mo2N on itself. The slab was cut from the crystal at rev-vdW-DF2's lattice (a = 4.244, c = 7.987 Å), and is 10.3 Å thick, with its lowest 67% of atoms held and Mo and N outermost. In rev-vdW-DF2 it had the lowest surface energy of 12 endings with the film's own formula, of 8 low-index faces that aren't polar, each in its smallest cell. In rev-vdW-DF2's tests of this slab with Cl, CO and an adatom, a finer k-mesh than the energies' moved an energy of adsorption by up to 0.03 eV (1.3%), a wider cell (where the site was the same) by 0.01 eV (0.4%), and more held layers by 0.01 eV (0.6%), where the percentages are of those energies' mean size. In rev-vdW-DF2 3.5% of the bulk crystal's phonon modes are imaginary, down to 125i cm⁻¹, so it may distort, though this slab didn't. By that functional's static energies this ending would take up more N wherever the film is stable, so a lone fragment here binds to a face that would probably be partly covered. Vibrations are taken on a rigid slab, so by the reduced mass the stretch of a bond to one of its N, other than H's, can be a quarter or more too low. The film is taken to be this form of the crystal, though it may grow in another, or be amorphous.", "method": "Plane-wave PAW DFT in our DFT code. rev-vdW-DF2 made the structures and vibrations, from starts that learned potentials proposed, and r²SCAN+rVV10, optB88-vdW and RPBE are single points on those structures. optB88-vdW is close kin to rev-vdW-DF2, so their agreement shows little, and RPBE has no dispersion, so it binds large fragments too weakly. A star marks what is adsorbed. Each fragment is alone in its cell on a clean face, where a film that grows is crowded and rough. Energies are electronic, with no zero-point energy unless they say so. The slab is Mo72N36, with its lowest 72 atoms held, in a cell of 1.08 nm² by 27.5 Å, with a dipole correction. Its k-mesh is 2×2 shifted for structures and 3×3 shifted for energies, which are extrapolated from a Gaussian smearing of 0.2 eV. Each energy had a search for lower electronic states. rev-vdW-DF2's also tested for a magnet, and the other methods have spin only where it found one. Wavenumbers are with the slab held still, so by the reduced mass the stretch of a bond to one of its atoms is too low, by up to about half where that atom is much the lighter. Reactants and products are each at their lowest found, and apart, from runs that aren't among those timed here. Atoms count as bonded within 1.22 times the sum of their covalent radii plus 0.1 Å, and hollows of different stacking aren't told apart.", "search": "The learned potential PET-MAD began 36 scans and 80 guesses with the bonds half made, and refined the lowest. Another learned potential climbed from 32 copies of the lowest tops. DFT tried 1 of the lowest paths, and a lower one may exist. Moves between sites and conformers are taken to be faster than the step. One calculator jumped between all these structures, which is the likely cause of any warning on its trajectory's energy.", "known_errors": ["Against 15 barriers of small molecules on Ru, Rh, Ir and NiAl, derived from measurements (three are those of functionals that match molecular beams, one of them RPBE), the mean absolute error was 0.41 eV (46% of the mean size) in rev-vdW-DF2, 0.50 (55%) in r²SCAN+rVV10, 0.35 (39%) in optB88-vdW and 0.16 (18%) in RPBE. On average rev-vdW-DF2 put the 7 from the gas 0.56 eV (77%) too low, the 5 splittings on the surface 0.29 eV (31%) too low and the 3 recombinations 0.28 eV (22%) too high. In rev-vdW-DF2, 29 differences between them of over 0.2 eV (0.87 on average) were 58% off, and 86% had the right sign. So rev-vdW-DF2 missed our pass mark (0.2 eV and 25%, with differences under 50% off and 85% right in sign). RPBE met it. Trends between faces are barely tested. No measured case had a halogen, a precursor or a large ligand, or was on Mo or a silicide.", "In all 26 whole reactions that were checked against tabulated enthalpies (of metal halides, carbonyls and RuO₄), all four methods put the way from the gaseous precursor to the film too far uphill, by a mean 1.6 to 1.9 eV a molecule (47% to 57% of the mean size). Their spread doesn't show this error, and how it's shared among the steps is unknown.", "A random 162 steps were searched again on PET-MAD alone, about three times as hard and from another seed. In rev-vdW-DF2 its top was over 0.1 eV lower (about 14% of a typical barrier) in 24, and that much higher in 11. Only 10 of the lower ones were converged saddles that lead to the products, and those were at most 0.5 eV lower.", "As a test of the program alone, VASP made r²SCAN+rVV10 single points on the same structures for 1099 steps of smaller fragments without spin. Its barriers differed from our DFT code's by a mean 0.004 eV (0.6% of their mean size), and by at most 0.03."], "outcome": "On the lowest proposed path DFT couldn't converge this step's saddle, so the barrier is only an estimate, which may be too high or too low. The top is no stationary point: DFT relaxed it with its reacting coordinates held where PET-MAD's path was highest, and with springs on any other bond within the adsorbate that was about to part. ", "reaction_energy_eV": {"rev-vdW-DF2": 0.81, "r²SCAN+rVV10": 0.84, "optB88-vdW": 0.82, "RPBE": 0.91, "range": "0.10 eV, 12% of their mean size (0.03 eV without RPBE)", "signs": "agree"}, "in_rev-vdW-DF2": {"apart": {"MoO2(NH)Br2*": "Mo to 4 Mo; Br to 1 Mo; N to 1 Mo; O to 1 Mo (×2)", "H*": "H to 4 Mo", "MoO2(NH)Br*": "Mo to 4 Mo; Br to 1 Mo; N to 1 Mo; O to 1 Mo (×2)", "HBr*": "Br to 1 Mo"}, "at_the_top": {"bonds_to_the_slab_Å": {"Mo1–N(s)": [2.28], "Mo1–Mo(s)": [2.69, 2.97, 3.09, 3.35], "Br2–Mo(s)": [2.72, 2.84], "Br3–Mo(s)": [2.92, 2.93], "N4–Mo(s)": [2.15, 2.28], "O7–Mo(s)": [1.98]}, "own_bonds_Å": {"Mo1–Br2": 3.06, "Mo1–N4": 2.05, "N4–H5": 1.03, "Mo1–O6": 1.7, "Mo1–O7": 1.91, "Br3–H8": 1.44}, "bader_charge_e": -1.43, "bader_charges_e": {"Mo1": 1.77, "Br2": -0.51, "Br3": -0.09, "N4": -1.27, "H5": 0.36, "O6": -0.82, "O7": -1.03, "H8": 0.16}, "work_function_eV": {"clean": 4.15, "with_it": 4.55}, "d_band_centre_of_the_bonded_atoms_when_clean_eV": -0.3, "largest_move_of_a_slab_atom_Å": 0.43, "wavenumbers_cm-1": "86i 24 43 55 61 72 112 118 125 144 181 226 246 269 273 419 450 571 581 740 832 942 2372 3371", "structure_Å": "Mo1 0.00 0.00 1.80; Br2 3.05 0.33 1.83; Br3 -4.61 0.32 2.22; N4 -0.19 2.00 1.40; H5 -0.24 2.73 2.12; O6 0.60 -0.51 3.31; O7 -1.80 -0.62 1.72; H8 -6.03 0.47 2.09; Mo(s) 1.19 -1.11 -0.34; Mo(s) -1.65 1.97 -0.35; N(s) -0.32 0.37 -0.42; Mo(s) -1.86 -1.22 -0.17; Mo(s) 1.22 1.99 -0.21; Mo(s) 4.16 1.83 -0.32; Mo(s) 4.04 -1.09 -0.26; Mo(s) -4.78 -1.09 -0.35; Mo(s) -4.71 1.86 -0.26"}}, "doubts": ["Some of these results are doubtful; see the notes after them."], "notes_on_the_results": {"doubts": ["MoO2(NH)Br* had the program's warning on its electronic state: density in vacuum."]}, "run_times": ["a search for a fragment's poses with the learned potential PET-MAD (115 atoms): 1,763 s on 16 vCPUs (AMD EPYC).", "a search for a step's saddles with the learned potential PET-MAD (116 atoms): 2,527 s on 16 vCPUs (Intel Xeon).", "rev-vdW-DF2 search for a saddle and its ends in our DFT code, with the learned potential PET-MAD choosing the steps (116 atoms): 1,164 s on 16 vCPUs (AMD EPYC).", "rev-vdW-DF2 relaxation of a slab in our DFT code (108 atoms): 56 s on 16 vCPUs (AMD EPYC).", "rev-vdW-DF2 single point on a slab in our DFT code, with a search for lower electronic states, 3 runs (108 to 116 atoms): 31 to 1,487 s each on 16 vCPUs (AMD EPYC, Intel Xeon).", "r²SCAN+rVV10 single point on a slab in our DFT code, with a search for lower electronic states, 2 runs (108 to 116 atoms): 227 to 317 s each on 16 vCPUs (AMD EPYC).", "optB88-vdW single point on a slab in our DFT code, with a search for lower electronic states, 2 runs (108 to 116 atoms): 91 to 95 s each on 16 vCPUs (AMD EPYC, Intel Xeon).", "RPBE single point on a slab in our DFT code, with a search for lower electronic states, 2 runs (108 to 116 atoms): 122 to 211 s each on 16 vCPUs (AMD EPYC, Intel Xeon).", "searches for saddles and their ends with a learned potential, and not DFT (116 atoms): 28 s on one shared H100.", "rev-vdW-DF2 force constants of an adsorbate by finite differences in our DFT code, 2 runs (116 atoms): 1,000 to 1,329 s each on 16 vCPUs (Intel Xeon)."]}